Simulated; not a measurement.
{"formula": "Bi2Se3", "space_group": "Pnma", "property": "effective masses", "method": {"name": "r²SCAN+rVV10 without spin–orbit coupling or phonons, as the bare bands' conductivity masses, averaged over each edge's carriers at 300 K", "program": "The DFT code and BoltzTraP2 26.3.1", "known_error": "Without spin–orbit coupling, masses in compounds of Tl, Pb, Bi, Po or At can be far off, and in our tests on two lead chalcogenides were about four times the measured ones or more."}, "notes": ["The layers lie in the bc plane.", "A carrier's mass is the harmonic mean over directions.", "The distance to the next band is the least at one k-point, among the states within 0.1 eV of the edge.", "Spin–orbit coupling on its heavy atoms can change the masses markedly.", "Coordinates of k are in the reciprocal axes of the conventional cell.", "The remaining notes are on the crystal's structure and ground state.", "A real form can lie above another if it is made at high pressure or temperature. DFT can also misrank two forms, as r²SCAN puts rutile above anatase, and hcp Co above bcc.", "Without spin–orbit coupling, the gap in r²SCAN+rVV10 of a compound of Pb, Bi or Po can be far wider than the real one, as it is in PbTe and Bi₂Te₃.", "With spin–orbit coupling a gap in r²SCAN+rVV10 is usually too narrow, so it needn't be nearer the real one than the gap without."], "caution": "The crystal's structure or ground state is in some doubt; see the notes after the results.", "structure": {"cell": {"a": 11.963, "b": 4.121, "c": 11.541}, "sites": [["Bi", "4c", 0.0147, 0.25, 0.171], ["Bi", "4c", 0.3449, 0.25, 0.9614], ["Se", "4c", 0.0534, 0.25, 0.633], ["Se", "4c", 0.2161, 0.25, 0.3027], ["Se", "4c", 0.3745, 0.25, 0.5531]], "relaxed_in": "r²SCAN+rVV10", "starting_structure": "a measured one from the Crystallography Open Database"}, "values": {"electron_mass_mₑ": 0.43, "electron_masses_by_direction_mₑ": {"along b": 0.34, "along c": 0.46, "along a": 0.54}, "electron_mass_within_layers_mₑ": 0.39, "electron_density_of_states_mass_mₑ": 0.98, "effective_density_of_conduction_states_at_300_K_per_cm3": 2.4e+19, "conduction_bottom_at": "near k = (0, 0, 0.21)", "distance_to_the_next_conduction_band_eV": 0.04, "hole_mass_mₑ": 1.0, "hole_masses_by_direction_mₑ": {"along c": 0.71, "along b": 0.82, "along a": 3.1}, "hole_mass_within_layers_mₑ": 0.76, "hole_density_of_states_mass_mₑ": 2.8, "effective_density_of_valence_states_at_300_K_per_cm3": 1.2e+20, "valence_top_at": "near k = (0, 0, 0.21)", "distance_to_the_next_valence_band_eV": 0.0}, "measured": ["Measured on Bi2Se3 (R-3m): electron mass 0.16 m_e (density-of-states, from transport, extrapolated to band edge).", "Measured on Bi2Se3 (rhombohedral tetradymite, R-3m): electron mass 0.12 m_e (single crystal, in the basal plane, Shubnikov-de Haas oscillations).", "Measured on Bi2Se3 (R-3m): electron mass 0.25 m_e (9e+19 carriers per cm³, along c, high carrier concentration, nonparabolic band, Shubnikov-de Haas).", "Measured on Bi2Se3 (trigonal, R-3m): electron mass 0.15 m_e (density-of-states).", "Measured on Bi2Se3 (R-3m): electron mass 0.124 m_e (in the basal plane, conduction band at Gamma).", "Measured on Bi2Se3 (rhombohedral, R-3m): electron mass 0.3 m_e (along c, parabolic fit to earlier experimental kz dispersion).", "Measured on Bi2Se3 (R-3m): hole mass 0.25 m_e (1e+19 carriers per cm³, density-of-states, p-type, approximate).", "Measured on Bi2Se3 (R-3m): hole mass 0.25 m_e (density-of-states, from transport).", "Measured on Bi2Se3 (R-3m): hole mass 0.24 m_e (in the basal plane, magneto-transport).", "Measured on Bi2Se3 (R-3m): hole mass 0.12 m_e.", "Measured on Bi2Se3 (R-3m): hole mass 0.125 m_e."], "ground_state": {"method": "r²SCAN+rVV10", "program": "dft", "energy_above_hull_meV_per_atom": 11, "magnetic_order": "none"}, "notes_on_the_results": {"notes": ["The remaining notes are on the crystal's structure and ground state.", "The crystal lies 11 meV per atom above another structure of this formula, a measured one (COD 9011965) in space group R-3m.", "The ground state's band edges weren't searched for again with spin–orbit coupling, so its gap with that may be too wide."]}, "run_times": {"this_property": ["r²SCAN+rVV10 single point with band energies, 6 runs (20 atoms, 20 k-points): from 14 s (bands at 24 k-points) to 58 s (bands at 320 k-points) on 16 vCPUs (AMD EPYC), summing to 4.4 min.", "r²SCAN+rVV10 single point with band energies (20 atoms, 20 k-points, bands at 1 k-point): 17 s on 4 vCPUs (AMD EPYC).", "BoltzTraP2, band interpolation and Boltzmann transport (20 atoms, 10 bands, 642 irreducible k-points): 13 s on 4 vCPUs (AMD EPYC).", "Together these used 72 vCPU-minutes."]}}